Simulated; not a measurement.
{"formula": "CeNpS4", "space_group": "P4/mmm", "property": "orbital make-up of the electronic states", "method": {"name": "r²SCAN, with Löwdin's projections of the states", "program": "our DFT code", "known_error": "In our tests on 61 crystals, our DFT code and VASP agreed within 0.05 eV on a centre and 1 point on a share nine times in ten, but another choice of orbitals often changes a share by 10 to 60% of itself, and typically moves a centre by 0.1 eV, or by 0.3 for an early metal's d and 0.7 for a metal's p."}, "notes": ["Our DFT code projects the states on free atoms' orbitals, made orthogonal by Löwdin's method, and our own script averages over energy, so counts and shares are approximate.", "A shell's centre is the mean energy of the middle 80% of its filled states, over all its element's atoms, and its marks are the means around their 10% and 90% points. Its count includes its share of the bonds, so a formally empty shell has one too.", "In reality the 5f states of Np are much changed by spin–orbit coupling and by correlation, which are left out, so their figures are only a rough guide.", "The shares of the highest filled and the lowest empty state are means over any states that are degenerate with them. Those within 0.3 eV can differ, since a flatter band nearby can outweigh that state.", "The rest of the states lies in shells that aren't named, such as most elements' outer s, or in no orbital, as between the atoms. Most metals' empty p shells aren't projected on, so their neighbours' counts and shares take in part of that weight.", "The d shells of Ce and Np are wide enough to take in part of the neighbours' states, so their weight in the filled states can be too high.", "These states are calculated without spin–orbit coupling, which would split Ce 4f.", "The remaining notes are on the crystal's structure and ground state.", "r²SCAN leaves the 4f electron of trivalent Ce at the Fermi level, which can make an insulator a metal. A partly filled 4f shell has several states in r²SCAN, and a calculation can end in one that is up to 0.1 eV per atom above the lowest.", "A partly filled 5f shell has several states in r²SCAN, and a calculation can end in one that is up to 0.1 eV per atom above the lowest, with another gap and another ranking of the magnetic orders.", "The ground state's moments on neptunium are the spins alone, without the orbital moments that spin–orbit coupling brings. The real moments on neptunium, and their order, may be quite different, or they may vanish.", "r²SCAN puts the filled 5f levels of neptunium too high and the empty ones too low, so the real gap may be much wider than r²SCAN's.", "With spin–orbit coupling a gap in r²SCAN is usually too narrow, so it needn't be nearer the real one than the gap without.", "r²SCAN can choose the wrong magnetic order, or give one to a crystal that really has none."], "caution": "The crystal's structure or ground state is in some doubt; see the notes after the results.", "structure": {"cell": {"a": 4.613, "c": 6.532}, "sites": [["Ce", "1a", 0, 0, 0], ["Np", "1d", 0.5, 0.5, 0.5], ["S", "4i", 0, 0.5, 0.2538]], "relaxed_in": "r²SCAN", "starting_structure": "a calculated one from the Alexandria database"}, "values": {"filled_shells": {"Ce 5d": {"electrons_per_atom": 2.0, "centre_eV": null, "lower_mark_eV": null, "upper_mark_eV": -0.7}, "Ce 4f": {"electrons_per_atom": 1.1, "centre_eV": -0.84, "lower_mark_eV": -2.3, "upper_mark_eV": -0.2}, "Np 6d": {"electrons_per_atom": 2.2, "centre_eV": null, "lower_mark_eV": null, "upper_mark_eV": -0.9}, "Np 5f": {"electrons_per_atom": 4.0, "centre_eV": -0.54, "lower_mark_eV": -2.0, "upper_mark_eV": -0.2}, "S 3p": {"electrons_per_atom": 4.4, "centre_eV": -2.01, "lower_mark_eV": -3.6, "upper_mark_eV": -0.4}}, "shares_within_0.3_eV_of_the_valence_band_top_percent": {"Np 5f": 56, "S 3p": 34, "Ce 4f": 7, "Ce 5d": 2, "Np 6d": 1, "the rest": 1}, "shares_within_0.3_eV_of_the_conduction_band_bottom_percent": {"Ce 4f": 81, "Np 5f": 15, "S 3p": 2, "Np 6d": 1, "Ce 5d": 1, "the rest": 1}, "shares_of_the_highest_filled_state_percent": {"Np 5f": 56, "S 3p": 33, "Ce 4f": 9, "Np 6d": 1, "the rest": 1}, "shares_of_the_lowest_empty_state_percent": {"Ce 4f": 68, "Np 5f": 30, "S 3p": 1, "the rest": 1}}, "ground_state": {"method": "r²SCAN", "program": "our DFT code", "energy_above_hull_meV_per_atom": 49, "magnetic_order": "antiferromagnetic", "kind_of_order_is_decided_in_this_method": false}, "notes_on_the_results": {"notes": ["Part of Ce 5d lies far down, among the s bands, which pull its lower mark down to −11.6 eV, and can pull its centre too, which comes out at −3.73 eV, so neither is given as a value.", "Part of Np 6d lies far down, among the s bands, which pull its lower mark down to −11.7 eV, and can pull its centre too, which comes out at −4.31 eV, so neither is given as a value.", "Energies are from the valence-band top, and states are counted down to −12 eV, or −17 for Ce 5d, Np 6d and S 3p. A shell may have gaps between its marks, so its centre is a mean and needn't be a level. Weight in a distant band can pull a mark far out, and the centre too.", "The remaining notes are on the crystal's structure and ground state.", "The magnetic order is undecided, since the lowest states are too close to rank with confidence.", "The gap depends on the order: in r²SCAN and on the same k-points, another state, with a net moment of 3.0 μB per formula unit, has a gap that is 0.09 eV narrower.", "Its Ce comes out tetravalent, with no moment, which is doubtful in a compound without N, O, F or Cl: in our tests Ce was trivalent in all 30 such compounds that had a gap and a measured structure, though most of their formulas ask for that. So the real crystal, if it exists, may have moments on Ce, and then a narrower gap or none, whatever the method's usual error."]}, "run_times": {"this_property": ["Our DFT code, r²SCAN single point with density of states (12 atoms, 147 k-points, 720-point k-mesh for the density of states, spin-polarised): 16 s on 16 vCPUs (AMD EPYC)."]}}